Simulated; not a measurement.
{"formula": "Ba3CuPu2O9", "space_group": "C2/m", "property": "effective masses", "method": {"name": "r²SCAN without spin–orbit coupling or phonons, as the bare bands' conductivity masses, averaged over each edge's carriers at 300 K", "program": "The DFT code and BoltzTraP2 26.3.1"}, "notes": ["A carrier's mass is the harmonic mean over directions.", "The distance to the next band is the least at one k-point, among the states within 0.1 eV of the edge.", "The moments are held in their order, which a real crystal may have lost at 300 K. Another order, even of nearly the same energy, can halve or double a heavy mass.", "Values are capped at 50 mₑ. A heavier mass is only rough, and the interpolation's noise can make it far too light.", "In reality an actinide's 5f bands are much changed by spin–orbit coupling and by correlation, which are left out, so the figures for any edge that is made of them are only a rough guide.", "The remaining notes are on the crystal's structure and ground state.", "r²SCAN binds monovalent Cu in oxides too weakly against divalent Cu and the metal, by about 0.1 eV for each Cu atom in our test against measurement. So it makes Cu₂O unstable against CuO and Cu, though the real one is stable.", "A partly filled 5f shell has several states in r²SCAN, and a calculation can end in one that is up to 0.1 eV per atom above the lowest, with another gap and another ranking of the magnetic orders. An order of the 5f electrons can distort a crystal far more here than it really does: in our tests it strained a cubic one by 3.5%.", "r²SCAN puts the filled 5f levels of plutonium too high and the empty ones too low, so the real gap may be much wider than r²SCAN's, as it was by 1.5 to 2 eV in our tests of three dioxides.", "r²SCAN can choose the wrong magnetic order, or give one to a crystal that really has none."], "caution": "Some of these results are doubtful; see the notes after them.", "structure": {"cell": {"a": 10.596, "b": 5.874, "c": 7.387, "beta": 93.08}, "sites": [["Ba", "2a", 0, 0, 0], ["Ba", "4i", 0.3302, 0, 0.656], ["Cu", "2c", 0, 0, 0.5], ["Pu", "4i", 0.3412, 0, 0.1778], ["O", "2b", 0, 0.5, 0], ["O", "4e", 0.25, 0.25, 0], ["O", "4i", 0.1874, 0, 0.3313], ["O", "8j", 0.0727, 0.2393, 0.6644]], "relaxed_in": "r²SCAN", "starting_structure": "a calculated one from the Alexandria database"}, "values": {"electron_mass_mₑ": 36, "electron_masses_by_direction_mₑ": {"along b": 16, "at 4° from c": "over 50", "at 4° from the normal to the bc plane": "over 50"}, "electron_density_of_states_mass_mₑ": 14, "effective_density_of_conduction_states_at_300_K_per_cm3": 1.3e+21, "distance_to_the_next_conduction_band_of_its_spin_eV": 0.04, "hole_mass_mₑ": 6.3, "hole_masses_by_direction_mₑ": {"normal to the ab plane": 3.3, "along b": 7.3, "along a": 26}, "hole_density_of_states_mass_mₑ": 5.5, "effective_density_of_valence_states_at_300_K_per_cm3": 3.3e+20, "distance_to_the_next_valence_band_of_its_spin_eV": 0.09}, "ground_state": {"method": "r²SCAN", "program": "dft", "energy_above_hull_meV_per_atom": 23, "magnetic_order": "antiferromagnetic"}, "notes_on_the_results": {"notes": ["Electrons: 16.1 mₑ along b, 58 at 4° from c and 280 at 4° from the normal to the bc plane, with a harmonic mean of 36.2. Their density-of-states mass, with all bands and valleys, is 14.2 mₑ. At the edge's own wavevector, the next band of its spin lies 0.11 eV higher. Among the states within 0.1 eV of the edge, that vertical distance falls to about 0.04 eV.", "The gap of these bands, 0.87 eV, is well under HSE06's, 2.70, so their edges may be other states than the real ones, or have other shapes.", "The magnetic cell is twice as large as the crystal's primitive cell. That folds the bands, so the next band can be the same one, brought from another wavevector.", "The remaining notes are on the crystal's structure and ground state.", "The crystal's relaxation began in space group P-3m1 with 15 atoms in the primitive cell, and didn't keep that symmetry.", "The ground state's moments on plutonium are the spins alone, without the orbital moments that spin–orbit coupling brings. The real moments on plutonium, and their order, may be quite different, or they may vanish."], "on_the_method": {"known_error": "We have no test on magnets or on bands as narrow as its electrons' and holes', whose masses depend strongly on the functional, and whose real carriers often hop as small polarons."}}, "run_times": {"this_property": ["r²SCAN single point with band energies, 7 runs (30 atoms, 90 k-points, spin-polarised): from 51 s (bands at 1 k-point) to 1.8 min (bands at 188 k-points) on 16 vCPUs (AMD EPYC), summing to 10 min.", "BoltzTraP2, band interpolation and Boltzmann transport (30 atoms, 22 bands, 207 irreducible k-points): 6 s on 4 vCPUs (AMD EPYC).", "Together these used 2.7 vCPU-hours."]}}